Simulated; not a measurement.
{"material": "amorphous Mg₀.₆La₀.₄O₁.₂ on GaN", "family": "amorphous insulators on GaN and silicon carbide", "design": {"channel": "GaN", "host": "Mg", "guest": "La", "share": 0.4, "nitrogen": 0}, "what": "one periodic stack of amorphous Mg₀.₆La₀.₄O₁.₂ and GaN(0001), with two interfaces", "formula": "Ga120La20Mg30H18N120O69", "method": "Quenched from the melt with the learned potential PET-MAD, and partly relaxed in r²SCAN with the channel's inner planes held. The barriers use this stack's line-up, HSE06 edges for the channel, and dielectric-dependent PBE0 edges for the vibrating glass. The channel is two mirrored halves, whose backs are capped with hydrogen and face each other across a gap.", "check_against_measurements": {"summary": "Barriers for holes were compared with 18 photoemission values from three groups, mostly of simple oxides on GaN. A change of insulator within one group's values was 0.63 eV off, against 1.03 eV for predicting no change, but among the metal oxides alone it was hardly better than predicting no change. Barriers for electrons failed the same check (1.6 eV off, no better than no change), and oxynitrides, the interface's own dipole and the other properties are unchecked.", "properties": {"barrier for holes": {"bar": "missed, with an error in a change of 0.63 eV, where 0.5 was allowed and predicting no change gives 1.03", "least_change_taken_as_resolved": "0.65 eV"}}, "failed": {"barrier for electrons": "an error in a change of 1.63 eV, against a bar of 0.50 and 1.60 for predicting no change"}}, "known_limit": "Against 12 measured cases on GaN and SiC, ten of this method's conduction edges were within about 0.8 eV, as often high as low. MgO's was about 3 eV too low, and that of an oxide of Al and Ti 1.5 eV too high. So a change in the barrier for electrons between insulators was no better than predicting none.", "caveats": ["By our own rule, a cell is partly crystallised if its cations' strongest Bragg peak is over half a perfect crystal's. Glassy ones have 0.15 to 0.4 of it, and some lie between.", "The hybrid's gaps of these glasses can miss those of real films by about 2 eV either way. Silica's is 9.9 eV against a measured 8.9 (Afanas'ev and Stesmans, 2000), and MgO's barriers on GaN are 2.3 eV for holes and 0.1 for electrons, against a measured 1.2 and 2.8 (Supardan and colleagues, 2019)."], "why_null": "On GaN, this method put the conduction edge about 3 eV too low for MgO, and 1.5 eV too high for an oxide of Al and Ti, so it gives no barrier for electrons for insulators like those.", "against_photoemission": "This very pair wasn't compared. In the check's MgO on GaN, the insulator's conduction edge over the channel's valence edge is 2.91 eV below one group's measured value, and the barrier for holes is 1.12 eV above one group's measured value. This design may miss by another amount.", "quench_ps": 14.1, "partly_crystallised": false, "strongest_bragg_peak_of_the_cations": 0.397, "barriers_ev": {"electrons": null, "holes": 1.383}, "r2scan_gap_at_one_k_point_ev": 2.328, "largest_force_left_ev_angstrom": 0.087, "structure_from_learned_potential": {"lattice_angstrom": [[9.567, 5.524, 0.0], [-9.567, 5.524, 0.0], [0.0, 0.0, 46.412]], "sites_fractional": [["Ga", 0.999, 0.501, 0.6059], ["Ga", 0.1633, 0.8312, 0.6028], ["Ga", 0.9971, 0.9986, 0.6052], ["Ga", 0.164, 0.335, 0.6031], ["Ga", 0.3301, 0.6655, 0.6059], ["Ga", 0.3341, 0.1694, 0.6056], ["Ga", 0.4975, 0.5044, 0.6028], ["Ga", 0.6648, 0.8309, 0.5962], ["Ga", 0.4999, 0.9983, 0.6044], ["Ga", 0.6628, 0.3338, 0.6065], ["Ga", 0.8283, 0.664, 0.6048], ["Ga", 0.8324, 0.1672, 0.6038], ["N", 0.1654, 0.6661, 0.5905], ["N", 0.333, 0.0011, 0.5912], ["N", 0.165, 0.1656, 0.5912], ["N", 0.329, 0.5013, 0.5897], ["N", 0.4971, 0.8308, 0.5905], ["N", 0.4977, 0.3356, 0.5913], ["N", 0.6672, 0.6665, 0.5885], ["N", 0.8324, 0.9996, 0.5904], ["N", 0.6644, 0.1668, 0.5908], ["N", 0.8306, 0.4985, 0.5918], ["N", 0.9962, 0.8321, 0.5906], ["N", 0.9971, 0.334, 0.5904], ["Ga", 0.1662, 0.6658, 0.5487], ["Ga", 0.3332, 0.0005, 0.5488], ["Ga", 0.167, 0.1666, 0.5489], ["Ga", 0.3326, 0.5005, 0.5483], ["Ga", 0.4973, 0.8328, 0.5478], ["Ga", 0.5, 0.3331, 0.549], ["Ga", 0.6672, 0.6649, 0.5469], ["Ga", 0.8355, 0.002, 0.5476], ["Ga", 0.6664, 0.1673, 0.5489], ["Ga", 0.833, 0.4993, 0.5493], ["Ga", 0.9993, 0.833, 0.5487], ["Ga", 1.0, 0.3343, 0.5485], ["N", 0.0, 0.5, 0.5348], ["N", 0.1667, 0.8333, 0.5348], ["N", 0.0, 0.0, 0.5348], ["N", 0.1667, 0.3333, 0.5348], ["N", 0.3333, 0.6667, 0.5348], ["N", 0.3333, 0.1667, 0.5348], ["N", 0.5, 0.5, 0.5348], ["N", 0.6667, 0.8333, 0.5348], ["N", 0.5, 0.0, 0.5348], ["N", 0.6667, 0.3333, 0.5348], ["N", 0.8333, 0.6667, 0.5348], ["N", 0.8333, 0.1667, 0.5348], ["Ga", 0.0, 0.5, 0.4926], ["Ga", 0.1667, 0.8333, 0.4926], ["Ga", 0.0, 0.0, 0.4926], ["Ga", 0.1667, 0.3333, 0.4926], ["Ga", 0.3333, 0.6667, 0.4926], ["Ga", 0.3333, 0.1667, 0.4926], ["Ga", 0.5, 0.5, 0.4926], ["Ga", 0.6667, 0.8333, 0.4926], ["Ga", 0.5, 0.0, 0.4926], ["Ga", 0.6667, 0.3333, 0.4926], ["Ga", 0.8333, 0.6667, 0.4926], ["Ga", 0.8333, 0.1667, 0.4926], ["N", 0.1667, 0.6667, 0.4788], ["N", 0.3333, 1.0, 0.4788], ["N", 0.1667, 0.1667, 0.4788], ["N", 0.3333, 0.5, 0.4788], ["N", 0.5, 0.8333, 0.4788], ["N", 0.5, 0.3333, 0.4788], ["N", 0.6667, 0.6667, 0.4788], ["N", 0.8333, 1.0, 0.4788], ["N", 0.6667, 0.1667, 0.4788], ["N", 0.8333, 0.5, 0.4788], ["N", 0.0, 0.8333, 0.4788], ["N", 1.0, 0.3333, 0.4788], ["Ga", 0.1667, 0.6667, 0.4367], ["Ga", 0.3333, 1.0, 0.4367], ["Ga", 0.1667, 0.1667, 0.4367], ["Ga", 0.3333, 0.5, 0.4367], ["Ga", 0.5, 0.8333, 0.4367], ["Ga", 0.5, 0.3333, 0.4367], ["Ga", 0.6667, 0.6667, 0.4367], ["Ga", 0.8333, 1.0, 0.4367], ["Ga", 0.6667, 0.1667, 0.4367], ["Ga", 0.8333, 0.5, 0.4367], ["Ga", 0.0, 0.8333, 0.4367], ["Ga", 1.0, 0.3333, 0.4367], ["N", 0.0, 0.5, 0.4229], ["N", 0.1667, 0.8333, 0.4229], ["N", 0.0, 0.0, 0.4229], ["N", 0.1667, 0.3333, 0.4229], ["N", 0.3333, 0.6667, 0.4229], ["N", 0.3333, 0.1667, 0.4229], ["N", 0.5, 0.5, 0.4229], ["N", 0.6667, 0.8333, 0.4229], ["N", 0.5, 0.0, 0.4229], ["N", 0.6667, 0.3333, 0.4229], ["N", 0.8333, 0.6667, 0.4229], ["N", 0.8333, 0.1667, 0.4229], ["Ga", 0.0, 0.5, 0.3807], ["Ga", 0.1667, 0.8333, 0.3807], ["Ga", 0.0, 0.0, 0.3807], ["Ga", 0.1667, 0.3333, 0.3807], ["Ga", 0.3333, 0.6667, 0.3807], ["Ga", 0.3333, 0.1667, 0.3807], ["Ga", 0.5, 0.5, 0.3807], ["Ga", 0.6667, 0.8333, 0.3807], ["Ga", 0.5, 0.0, 0.3807], ["Ga", 0.6667, 0.3333, 0.3807], ["Ga", 0.8333, 0.6667, 0.3807], ["Ga", 0.8333, 0.1667, 0.3807], ["N", 0.1667, 0.6667, 0.3669], ["N", 0.3333, 1.0, 0.3669], ["N", 0.1667, 0.1667, 0.3669], ["N", 0.3333, 0.5, 0.3669], ["N", 0.5, 0.8333, 0.3669], ["N", 0.5, 0.3333, 0.3669], ["N", 0.6667, 0.6667, 0.3669], ["N", 0.8333, 1.0, 0.3669], ["N", 0.6667, 0.1667, 0.3669], ["N", 0.8333, 0.5, 0.3669], ["N", 0.0, 0.8333, 0.3669], ["N", 1.0, 0.3333, 0.3669], ["H", 0.3333, 1.0, 0.3449], ["H", 0.1667, 0.1667, 0.3449], ["H", 0.3333, 0.5, 0.3449], ["H", 0.5, 0.8333, 0.3449], ["H", 0.6667, 0.6667, 0.3449], ["H", 0.6667, 0.1667, 0.3449], ["H", 0.8333, 0.5, 0.3449], ["H", 0.0, 0.8333, 0.3449], ["H", 1.0, 0.3333, 0.3449], ["Ga", 0.9974, 0.4914, 0.0012], ["Ga", 0.1698, 0.829, 0.0015], ["Ga", 0.9965, 0.9886, 0.0002], ["Ga", 0.1646, 0.3281, 0.0016], ["Ga", 0.3373, 0.6584, 0.0017], ["Ga", 0.3344, 0.1622, 0.0015], ["Ga", 0.4974, 0.4917, 0.9984], ["Ga", 0.6744, 0.8259, 0.0006], ["Ga", 0.5044, 0.9961, 0.0007], ["Ga", 0.6679, 0.3258, 0.0015], ["Ga", 0.8343, 0.6566, 0.998], ["Ga", 0.8336, 0.1636, 0.9972], ["N", 0.1689, 0.6611, 0.0138], ["N", 0.3357, 0.9961, 0.0143], ["N", 0.1643, 0.1575, 0.0137], ["N", 0.3345, 0.4921, 0.0146], ["N", 0.505, 0.8273, 0.0138], ["N", 0.5002, 0.3285, 0.014], ["N", 0.6675, 0.6561, 0.0131], ["N", 0.8355, 0.9981, 0.0131], ["N", 0.6696, 0.1603, 0.0143], ["N", 0.8331, 0.4947, 0.0144], ["N", 0.9993, 0.8245, 0.0136], ["N", 0.9971, 0.3257, 0.0143], ["Ga", 0.1669, 0.6657, 0.0561], ["Ga", 0.3339, 0.9997, 0.0563], ["Ga", 0.1662, 0.1653, 0.056], ["Ga", 0.3341, 0.499, 0.0563], ["Ga", 0.501, 0.8329, 0.0559], ["Ga", 0.5003, 0.3335, 0.0559], ["Ga", 0.6668, 0.6647, 0.0554], ["Ga", 0.8336, 0.0008, 0.0555], ["Ga", 0.6678, 0.1658, 0.056], ["Ga", 0.8334, 0.5001, 0.0561], ["Ga", 0.9993, 0.8318, 0.0558], ["Ga", 0.9989, 0.3318, 0.056], ["N", 0.0, 0.5, 0.0697], ["N", 0.1667, 0.8333, 0.0697], ["N", 0.0, 0.0, 0.0697], ["N", 0.1667, 0.3333, 0.0697], ["N", 0.3333, 0.6667, 0.0697], ["N", 0.3333, 0.1667, 0.0697], ["N", 0.5, 0.5, 0.0697], ["N", 0.6667, 0.8333, 0.0697], ["N", 0.5, 0.0, 0.0697], ["N", 0.6667, 0.3333, 0.0697], ["N", 0.8333, 0.6667, 0.0697], ["N", 0.8333, 0.1667, 0.0697], ["Ga", 0.0, 0.5, 0.1119], ["Ga", 0.1667, 0.8333, 0.1119], ["Ga", 0.0, 0.0, 0.1119], ["Ga", 0.1667, 0.3333, 0.1119], ["Ga", 0.3333, 0.6667, 0.1119], ["Ga", 0.3333, 0.1667, 0.1119], ["Ga", 0.5, 0.5, 0.1119], ["Ga", 0.6667, 0.8333, 0.1119], ["Ga", 0.5, 0.0, 0.1119], ["Ga", 0.6667, 0.3333, 0.1119], ["Ga", 0.8333, 0.6667, 0.1119], ["Ga", 0.8333, 0.1667, 0.1119], ["N", 0.1667, 0.6667, 0.1257], ["N", 0.3333, 1.0, 0.1257], ["N", 0.1667, 0.1667, 0.1257], ["N", 0.3333, 0.5, 0.1257], ["N", 0.5, 0.8333, 0.1257], ["N", 0.5, 0.3333, 0.1257], ["N", 0.6667, 0.6667, 0.1257], ["N", 0.8333, 1.0, 0.1257], ["N", 0.6667, 0.1667, 0.1257], ["N", 0.8333, 0.5, 0.1257], ["N", 0.0, 0.8333, 0.1257], ["N", 1.0, 0.3333, 0.1257], ["Ga", 0.1667, 0.6667, 0.1679], ["Ga", 0.3333, 1.0, 0.1679], ["Ga", 0.1667, 0.1667, 0.1679], ["Ga", 0.3333, 0.5, 0.1679], ["Ga", 0.5, 0.8333, 0.1679], ["Ga", 0.5, 0.3333, 0.1679], ["Ga", 0.6667, 0.6667, 0.1679], ["Ga", 0.8333, 1.0, 0.1679], ["Ga", 0.6667, 0.1667, 0.1679], ["Ga", 0.8333, 0.5, 0.1679], ["Ga", 0.0, 0.8333, 0.1679], ["Ga", 1.0, 0.3333, 0.1679], ["N", 0.0, 0.5, 0.1817], ["N", 0.1667, 0.8333, 0.1817], ["N", 0.0, 0.0, 0.1817], ["N", 0.1667, 0.3333, 0.1817], ["N", 0.3333, 0.6667, 0.1817], ["N", 0.3333, 0.1667, 0.1817], ["N", 0.5, 0.5, 0.1817], ["N", 0.6667, 0.8333, 0.1817], ["N", 0.5, 0.0, 0.1817], ["N", 0.6667, 0.3333, 0.1817], ["N", 0.8333, 0.6667, 0.1817], ["N", 0.8333, 0.1667, 0.1817], ["Ga", 0.0, 0.5, 0.2238], ["Ga", 0.1667, 0.8333, 0.2238], ["Ga", 0.0, 0.0, 0.2238], ["Ga", 0.1667, 0.3333, 0.2238], ["Ga", 0.3333, 0.6667, 0.2238], ["Ga", 0.3333, 0.1667, 0.2238], ["Ga", 0.5, 0.5, 0.2238], ["Ga", 0.6667, 0.8333, 0.2238], ["Ga", 0.5, 0.0, 0.2238], ["Ga", 0.6667, 0.3333, 0.2238], ["Ga", 0.8333, 0.6667, 0.2238], ["Ga", 0.8333, 0.1667, 0.2238], ["N", 0.1667, 0.6667, 0.2376], ["N", 0.3333, 1.0, 0.2376], ["N", 0.1667, 0.1667, 0.2376], ["N", 0.3333, 0.5, 0.2376], ["N", 0.5, 0.8333, 0.2376], ["N", 0.5, 0.3333, 0.2376], ["N", 0.6667, 0.6667, 0.2376], ["N", 0.8333, 1.0, 0.2376], ["N", 0.6667, 0.1667, 0.2376], ["N", 0.8333, 0.5, 0.2376], ["N", 0.0, 0.8333, 0.2376], ["N", 1.0, 0.3333, 0.2376], ["H", 0.3333, 1.0, 0.2596], ["H", 0.1667, 0.1667, 0.2596], ["H", 0.3333, 0.5, 0.2596], ["H", 0.5, 0.8333, 0.2596], ["H", 0.6667, 0.6667, 0.2596], ["H", 0.6667, 0.1667, 0.2596], ["H", 0.8333, 0.5, 0.2596], ["H", 0.0, 0.8333, 0.2596], ["H", 1.0, 0.3333, 0.2596], ["O", 0.2094, 0.4974, 0.6952], ["O", 0.0137, 0.5065, 0.6454], ["O", 0.0728, 0.822, 0.9015], ["O", 0.6701, 0.962, 0.8281], ["O", 0.6408, 0.3109, 0.6454], ["O", 0.3296, 0.9413, 0.6974], ["O", 0.2168, 0.9267, 0.7822], ["O", 0.8338, 0.1696, 0.9568], ["O", 0.7193, 0.1558, 0.8842], ["Mg", 0.9983, 0.8729, 0.7952], ["La", 0.626, 0.3061, 0.8638], ["O", 0.8169, 0.6815, 0.6437], ["Mg", 0.035, 0.6305, 0.7699], ["O", 0.184, 0.5983, 0.9117], ["O", 0.6664, 0.1735, 0.6992], ["La", 0.9095, 0.6908, 0.8625], ["O", 0.9955, 0.9838, 0.759], ["La", 0.6661, 0.628, 0.9274], ["Mg", 0.1335, 0.5121, 0.734], ["O", 0.8484, 0.659, 0.9579], ["O", 0.5061, 0.5594, 0.6395], ["O", 0.8399, 0.123, 0.744], ["La", 0.6452, 0.6387, 0.6779], ["Mg", 0.4151, 0.3142, 0.7667], ["La", 0.7174, 0.5586, 0.7915], ["O", 0.4876, 0.4726, 0.9582], ["O", 0.8288, 0.1626, 0.6431], ["O", 0.5064, 0.5114, 0.776], ["O", 0.0009, 0.4943, 0.9618], ["Mg", 0.4833, 0.9369, 0.8354], ["O", 0.4111, 0.8383, 0.8723], ["La", 0.775, 0.3185, 0.7414], ["O", 0.4992, 0.6701, 0.8425], ["Mg", 0.8859, 0.614, 0.7132], ["Mg", 0.2128, 0.7576, 0.8897], ["O", 0.4677, 0.5672, 0.8979], ["O", 0.9846, 0.8131, 0.6995], ["O", 0.3319, 0.2102, 0.7308], ["La", 0.267, 0.4564, 0.9246], ["O", 0.6652, 0.5189, 0.8436], ["O", 0.3449, 0.7867, 0.8106], ["O", 0.6022, 0.8875, 0.9142], ["La", 0.9816, 0.3245, 0.6747], ["O", 0.3239, 0.1573, 0.6466], ["O", 0.1042, 0.1543, 0.9098], ["Mg", 0.2617, 0.3458, 0.7144], ["O", 0.219, 0.4065, 0.7506], ["O", 0.158, 0.8326, 0.643], ["O", 0.1174, 0.9425, 0.8352], ["La", 0.989, 0.4501, 0.8292], ["O", 0.2193, 0.4803, 0.826], ["La", 0.8301, 0.371, 0.9289], ["O", 0.1632, 0.3165, 0.9627], ["O", 0.6647, 0.3151, 0.9624], ["Mg", 0.3657, 0.8649, 0.7726], ["O", 0.1803, 0.8294, 0.9607], ["Mg", 0.5139, 0.8238, 0.9509], ["Mg", 0.159, 0.1684, 0.6579], ["La", 0.71, 0.94, 0.779], ["O", 0.4933, 0.9791, 0.9615], ["O", 0.2543, 0.2318, 0.7963], ["Mg", 0.0165, 0.818, 0.9428], ["O", 0.3935, 0.0587, 0.906], ["Mg", 0.3461, 0.9999, 0.9463], ["Mg", 0.1778, 0.8052, 0.821], ["Mg", 0.5085, 0.3119, 0.9442], ["O", 0.6321, 0.4063, 0.9107], ["O", 0.8725, 0.6194, 0.7538], ["O", 0.6825, 0.8186, 0.9609], ["O", 0.6947, 0.4833, 0.7037], ["La", 0.8398, 0.018, 0.9264], ["O", 0.9994, 0.9983, 0.645], ["La", 0.5075, 0.2867, 0.6879], ["Mg", 0.7005, 0.8012, 0.839], ["Mg", 0.5396, 0.7573, 0.883], ["O", 0.6012, 0.3215, 0.772], ["O", 0.3389, 0.2954, 0.8589], ["O", 0.1374, 0.6746, 0.8528], ["Mg", 0.9908, 0.8289, 0.657], ["Mg", 0.1579, 0.1519, 0.9497], ["La", 0.3656, 0.5889, 0.7838], ["O", 0.7577, 0.7895, 0.8792], ["La", 0.1921, 0.9716, 0.7336], ["O", 0.5109, 0.7921, 0.7572], ["La", 0.9029, 0.9837, 0.7112], ["O", 0.4207, 0.4349, 0.689], ["O", 0.1681, 0.3356, 0.6428], ["La", 0.1766, 0.6792, 0.6768], ["O", 0.9819, 0.6716, 0.8082], ["Mg", 0.5352, 0.0046, 0.8985], ["O", 0.6766, 0.8558, 0.6983], ["O", 0.3319, 0.1582, 0.9603], ["La", 0.0475, 0.2237, 0.7754], ["La", 0.2128, 0.0711, 0.8814], ["O", 0.4968, 0.9924, 0.644], ["O", 0.8662, 0.4685, 0.8723], ["Mg", 0.4857, 0.4989, 0.8589], ["Mg", 0.1712, 0.6534, 0.9504], ["O", 0.9894, 0.2144, 0.8274], ["Mg", 0.3285, 0.5004, 0.6606], ["O", 0.7999, 0.8061, 0.8046], ["O", 0.3245, 0.6666, 0.6453], ["Mg", 0.3311, 0.9895, 0.6563], ["O", 0.2144, 0.7095, 0.7481], ["O", 0.9928, 0.4304, 0.7722], ["O", 0.7512, 0.2679, 0.8232], ["O", 0.552, 0.0423, 0.7655], ["O", 0.9983, 0.975, 0.9595], ["Mg", 0.5886, 0.177, 0.7971], ["Mg", 0.2001, 0.298, 0.8329], ["Mg", 0.3143, 0.6641, 0.845], ["Mg", 0.6629, 0.155, 0.6564], ["O", 0.0921, 0.186, 0.6964], ["O", 0.3417, 0.6537, 0.9615], ["Mg", 0.2812, 0.0844, 0.8121], ["La", 0.537, 0.9402, 0.7142], ["O", 0.9678, 0.4878, 0.7109], ["Mg", 0.7989, 0.1404, 0.8455], ["O", 0.4502, 0.0948, 0.8283]]}, "structure_after_r2scan": {"lattice_angstrom": [[9.567, 5.524, 0.0], [-9.567, 5.524, 0.0], [0.0, 0.0, 46.412]], "sites_fractional": [["Ga", 0.9998, 0.5043, 0.6062], ["Ga", 0.1636, 0.8348, 0.6033], ["Ga", 0.9979, 0.0021, 0.605], ["Ga", 0.1644, 0.3387, 0.6033], ["Ga", 0.3313, 0.6695, 0.6058], ["Ga", 0.3335, 0.1732, 0.6058], ["Ga", 0.4982, 0.508, 0.6029], ["Ga", 0.6649, 0.8321, 0.5972], ["Ga", 0.5004, 0.002, 0.6047], ["Ga", 0.6633, 0.3376, 0.6061], ["Ga", 0.8297, 0.6682, 0.6053], ["Ga", 0.8328, 0.1702, 0.6043], ["N", 0.1658, 0.6698, 0.5907], ["N", 0.3331, 0.0045, 0.5914], ["N", 0.1655, 0.1694, 0.5911], ["N", 0.3295, 0.5045, 0.5896], ["N", 0.4984, 0.8348, 0.5907], ["N", 0.4975, 0.3386, 0.5912], ["N", 0.6684, 0.6688, 0.5884], ["N", 0.832, 0.0022, 0.5906], ["N", 0.6651, 0.1699, 0.5908], ["N", 0.8319, 0.5026, 0.5919], ["N", 0.9972, 0.8354, 0.5906], ["N", 0.9973, 0.3371, 0.5905], ["Ga", 0.1661, 0.6664, 0.5489], ["Ga", 0.3332, 0.001, 0.5491], ["Ga", 0.1672, 0.1672, 0.549], ["Ga", 0.3325, 0.5007, 0.5484], ["Ga", 0.4976, 0.8332, 0.548], ["Ga", 0.4997, 0.3335, 0.5491], ["Ga", 0.6675, 0.6654, 0.5471], ["Ga", 0.8351, 0.0021, 0.548], ["Ga", 0.6665, 0.1676, 0.549], ["Ga", 0.8334, 0.5001, 0.5496], ["Ga", 0.9993, 0.8333, 0.5488], ["Ga", 0.9999, 0.3346, 0.5488], ["N", 0.0, 0.5, 0.5348], ["N", 0.1667, 0.8333, 0.5348], ["N", 0.0, 0.0, 0.5348], ["N", 0.1667, 0.3333, 0.5348], ["N", 0.3333, 0.6667, 0.5348], ["N", 0.3333, 0.1667, 0.5348], ["N", 0.5, 0.5, 0.5348], ["N", 0.6667, 0.8333, 0.5348], ["N", 0.5, 0.0, 0.5348], ["N", 0.6667, 0.3333, 0.5348], ["N", 0.8333, 0.6667, 0.5348], ["N", 0.8333, 0.1667, 0.5348], ["Ga", 0.0, 0.5, 0.4926], ["Ga", 0.1667, 0.8333, 0.4926], ["Ga", 0.0, 0.0, 0.4926], ["Ga", 0.1667, 0.3333, 0.4926], ["Ga", 0.3333, 0.6667, 0.4926], ["Ga", 0.3333, 0.1667, 0.4926], ["Ga", 0.5, 0.5, 0.4926], ["Ga", 0.6667, 0.8333, 0.4926], ["Ga", 0.5, 0.0, 0.4926], ["Ga", 0.6667, 0.3333, 0.4926], ["Ga", 0.8333, 0.6667, 0.4926], ["Ga", 0.8333, 0.1667, 0.4926], ["N", 0.1667, 0.6667, 0.4788], ["N", 0.3333, 1.0, 0.4788], ["N", 0.1667, 0.1667, 0.4788], ["N", 0.3333, 0.5, 0.4788], ["N", 0.5, 0.8333, 0.4788], ["N", 0.5, 0.3333, 0.4788], ["N", 0.6667, 0.6667, 0.4788], ["N", 0.8333, 1.0, 0.4788], ["N", 0.6667, 0.1667, 0.4788], ["N", 0.8333, 0.5, 0.4788], ["N", 0.0, 0.8333, 0.4788], ["N", 1.0, 0.3333, 0.4788], ["Ga", 0.1667, 0.6667, 0.4367], ["Ga", 0.3333, 1.0, 0.4367], ["Ga", 0.1667, 0.1667, 0.4367], ["Ga", 0.3333, 0.5, 0.4367], ["Ga", 0.5, 0.8333, 0.4367], ["Ga", 0.5, 0.3333, 0.4367], ["Ga", 0.6667, 0.6667, 0.4367], ["Ga", 0.8333, 1.0, 0.4367], ["Ga", 0.6667, 0.1667, 0.4367], ["Ga", 0.8333, 0.5, 0.4367], ["Ga", 0.0, 0.8333, 0.4367], ["Ga", 1.0, 0.3333, 0.4367], ["N", 0.0, 0.5, 0.4229], ["N", 0.1667, 0.8333, 0.4229], ["N", 0.0, 0.0, 0.4229], ["N", 0.1667, 0.3333, 0.4229], ["N", 0.3333, 0.6667, 0.4229], ["N", 0.3333, 0.1667, 0.4229], ["N", 0.5, 0.5, 0.4229], ["N", 0.6667, 0.8333, 0.4229], ["N", 0.5, 0.0, 0.4229], ["N", 0.6667, 0.3333, 0.4229], ["N", 0.8333, 0.6667, 0.4229], ["N", 0.8333, 0.1667, 0.4229], ["Ga", 0.0, 0.5, 0.3807], ["Ga", 0.1667, 0.8333, 0.3807], ["Ga", 0.0, 0.0, 0.3807], ["Ga", 0.1667, 0.3333, 0.3807], ["Ga", 0.3333, 0.6667, 0.3807], ["Ga", 0.3333, 0.1667, 0.3807], ["Ga", 0.5, 0.5, 0.3807], ["Ga", 0.6667, 0.8333, 0.3807], ["Ga", 0.5, 0.0, 0.3807], ["Ga", 0.6667, 0.3333, 0.3807], ["Ga", 0.8333, 0.6667, 0.3807], ["Ga", 0.8333, 0.1667, 0.3807], ["N", 0.1667, 0.6667, 0.3669], ["N", 0.3333, 1.0, 0.3669], ["N", 0.1667, 0.1667, 0.3669], ["N", 0.3333, 0.5, 0.3669], ["N", 0.5, 0.8333, 0.3669], ["N", 0.5, 0.3333, 0.3669], ["N", 0.6667, 0.6667, 0.3669], ["N", 0.8333, 1.0, 0.3669], ["N", 0.6667, 0.1667, 0.3669], ["N", 0.8333, 0.5, 0.3669], ["N", 0.0, 0.8333, 0.3669], ["N", 1.0, 0.3333, 0.3669], ["H", 0.3333, 1.0, 0.3449], ["H", 0.1667, 0.1667, 0.3449], ["H", 0.3333, 0.5, 0.3449], ["H", 0.5, 0.8333, 0.3449], ["H", 0.6667, 0.6667, 0.3449], ["H", 0.6667, 0.1667, 0.3449], ["H", 0.8333, 0.5, 0.3449], ["H", 0.0, 0.8333, 0.3449], ["H", 1.0, 0.3333, 0.3449], ["Ga", 0.9989, 0.4951, 0.001], ["Ga", 0.171, 0.8329, 0.0018], ["Ga", 0.9974, 0.9933, 0.0003], ["Ga", 0.1659, 0.3337, 0.002], ["Ga", 0.3387, 0.6622, 0.0014], ["Ga", 0.3348, 0.1669, 0.0021], ["Ga", 0.4977, 0.4929, 0.9979], ["Ga", 0.6753, 0.8299, 0.0006], ["Ga", 0.5045, 0.001, 0.0009], ["Ga", 0.6678, 0.3292, 0.0007], ["Ga", 0.8364, 0.6606, 0.998], ["Ga", 0.8353, 0.1679, 0.9972], ["N", 0.1702, 0.6647, 0.0138], ["N", 0.3361, 0.9999, 0.0146], ["N", 0.1645, 0.1621, 0.014], ["N", 0.337, 0.4968, 0.0146], ["N", 0.506, 0.8319, 0.0136], ["N", 0.5016, 0.3319, 0.0142], ["N", 0.6683, 0.659, 0.0127], ["N", 0.8363, 0.0016, 0.0133], ["N", 0.6707, 0.1646, 0.0141], ["N", 0.8339, 0.4974, 0.0141], ["N", 0.0007, 0.8287, 0.0136], ["N", 0.9979, 0.3297, 0.0145], ["Ga", 0.167, 0.666, 0.056], ["Ga", 0.334, 0.0002, 0.0564], ["Ga", 0.1659, 0.1658, 0.056], ["Ga", 0.3346, 0.4997, 0.0562], ["Ga", 0.5012, 0.8334, 0.0558], ["Ga", 0.5007, 0.3341, 0.0559], ["Ga", 0.6667, 0.6648, 0.0551], ["Ga", 0.8337, 0.0013, 0.0555], ["Ga", 0.668, 0.1667, 0.0558], ["Ga", 0.8332, 0.5002, 0.0558], ["Ga", 0.9993, 0.8323, 0.0558], ["Ga", 0.9987, 0.3322, 0.056], ["N", 0.0, 0.5, 0.0697], ["N", 0.1667, 0.8333, 0.0697], ["N", 0.0, 0.0, 0.0697], ["N", 0.1667, 0.3333, 0.0697], ["N", 0.3333, 0.6667, 0.0697], ["N", 0.3333, 0.1667, 0.0697], ["N", 0.5, 0.5, 0.0697], ["N", 0.6667, 0.8333, 0.0697], ["N", 0.5, 0.0, 0.0697], ["N", 0.6667, 0.3333, 0.0697], ["N", 0.8333, 0.6667, 0.0697], ["N", 0.8333, 0.1667, 0.0697], ["Ga", 0.0, 0.5, 0.1119], ["Ga", 0.1667, 0.8333, 0.1119], ["Ga", 0.0, 0.0, 0.1119], ["Ga", 0.1667, 0.3333, 0.1119], ["Ga", 0.3333, 0.6667, 0.1119], ["Ga", 0.3333, 0.1667, 0.1119], ["Ga", 0.5, 0.5, 0.1119], ["Ga", 0.6667, 0.8333, 0.1119], ["Ga", 0.5, 0.0, 0.1119], ["Ga", 0.6667, 0.3333, 0.1119], ["Ga", 0.8333, 0.6667, 0.1119], ["Ga", 0.8333, 0.1667, 0.1119], ["N", 0.1667, 0.6667, 0.1257], ["N", 0.3333, 1.0, 0.1257], ["N", 0.1667, 0.1667, 0.1257], ["N", 0.3333, 0.5, 0.1257], ["N", 0.5, 0.8333, 0.1257], ["N", 0.5, 0.3333, 0.1257], ["N", 0.6667, 0.6667, 0.1257], ["N", 0.8333, 1.0, 0.1257], ["N", 0.6667, 0.1667, 0.1257], ["N", 0.8333, 0.5, 0.1257], ["N", 0.0, 0.8333, 0.1257], ["N", 1.0, 0.3333, 0.1257], ["Ga", 0.1667, 0.6667, 0.1679], ["Ga", 0.3333, 1.0, 0.1679], ["Ga", 0.1667, 0.1667, 0.1679], ["Ga", 0.3333, 0.5, 0.1679], ["Ga", 0.5, 0.8333, 0.1679], ["Ga", 0.5, 0.3333, 0.1679], ["Ga", 0.6667, 0.6667, 0.1679], ["Ga", 0.8333, 1.0, 0.1679], ["Ga", 0.6667, 0.1667, 0.1679], ["Ga", 0.8333, 0.5, 0.1679], ["Ga", 0.0, 0.8333, 0.1679], ["Ga", 1.0, 0.3333, 0.1679], ["N", 0.0, 0.5, 0.1817], ["N", 0.1667, 0.8333, 0.1817], ["N", 0.0, 0.0, 0.1817], ["N", 0.1667, 0.3333, 0.1817], ["N", 0.3333, 0.6667, 0.1817], ["N", 0.3333, 0.1667, 0.1817], ["N", 0.5, 0.5, 0.1817], ["N", 0.6667, 0.8333, 0.1817], ["N", 0.5, 0.0, 0.1817], ["N", 0.6667, 0.3333, 0.1817], ["N", 0.8333, 0.6667, 0.1817], ["N", 0.8333, 0.1667, 0.1817], ["Ga", 0.0, 0.5, 0.2238], ["Ga", 0.1667, 0.8333, 0.2238], ["Ga", 0.0, 0.0, 0.2238], ["Ga", 0.1667, 0.3333, 0.2238], ["Ga", 0.3333, 0.6667, 0.2238], ["Ga", 0.3333, 0.1667, 0.2238], ["Ga", 0.5, 0.5, 0.2238], ["Ga", 0.6667, 0.8333, 0.2238], ["Ga", 0.5, 0.0, 0.2238], ["Ga", 0.6667, 0.3333, 0.2238], ["Ga", 0.8333, 0.6667, 0.2238], ["Ga", 0.8333, 0.1667, 0.2238], ["N", 0.1667, 0.6667, 0.2376], ["N", 0.3333, 1.0, 0.2376], ["N", 0.1667, 0.1667, 0.2376], ["N", 0.3333, 0.5, 0.2376], ["N", 0.5, 0.8333, 0.2376], ["N", 0.5, 0.3333, 0.2376], ["N", 0.6667, 0.6667, 0.2376], ["N", 0.8333, 1.0, 0.2376], ["N", 0.6667, 0.1667, 0.2376], ["N", 0.8333, 0.5, 0.2376], ["N", 0.0, 0.8333, 0.2376], ["N", 1.0, 0.3333, 0.2376], ["H", 0.3333, 1.0, 0.2596], ["H", 0.1667, 0.1667, 0.2596], ["H", 0.3333, 0.5, 0.2596], ["H", 0.5, 0.8333, 0.2596], ["H", 0.6667, 0.6667, 0.2596], ["H", 0.6667, 0.1667, 0.2596], ["H", 0.8333, 0.5, 0.2596], ["H", 0.0, 0.8333, 0.2596], ["H", 1.0, 0.3333, 0.2596], ["O", 0.2086, 0.5075, 0.6954], ["O", 0.0147, 0.5146, 0.6457], ["O", 0.0894, 0.85, 0.9023], ["O", 0.6747, 0.9919, 0.8315], ["O", 0.6416, 0.3194, 0.6449], ["O", 0.3354, 0.9613, 0.6987], ["O", 0.2349, 0.9619, 0.7825], ["O", 0.8378, 0.1757, 0.9571], ["O", 0.7327, 0.1881, 0.8871], ["Mg", 0.0018, 0.9044, 0.7982], ["La", 0.6336, 0.3379, 0.8647], ["O", 0.8192, 0.6942, 0.6439], ["Mg", 0.0345, 0.6475, 0.7705], ["O", 0.1865, 0.6092, 0.9109], ["O", 0.675, 0.1973, 0.6996], ["La", 0.9168, 0.7224, 0.8628], ["O", 0.0004, 0.0049, 0.7616], ["La", 0.6661, 0.636, 0.9289], ["Mg", 0.1324, 0.5261, 0.7345], ["O", 0.8546, 0.6677, 0.9579], ["O", 0.5067, 0.5706, 0.639], ["O", 0.8427, 0.142, 0.746], ["La", 0.6456, 0.659, 0.6777], ["Mg", 0.4194, 0.3463, 0.7673], ["La", 0.7183, 0.5861, 0.7928], ["O", 0.4872, 0.4713, 0.9578], ["O", 0.8296, 0.1719, 0.6436], ["O", 0.5135, 0.5472, 0.7752], ["O", 0.0062, 0.5015, 0.9617], ["Mg", 0.4876, 0.9669, 0.8385], ["O", 0.4088, 0.8711, 0.8754], ["La", 0.7742, 0.3417, 0.7441], ["O", 0.5042, 0.7036, 0.8459], ["Mg", 0.8865, 0.628, 0.7135], ["Mg", 0.2076, 0.7675, 0.8899], ["O", 0.4723, 0.5917, 0.8999], ["O", 0.9844, 0.8286, 0.7013], ["O", 0.3418, 0.2358, 0.7315], ["La", 0.2653, 0.4607, 0.9241], ["O", 0.669, 0.5506, 0.8449], ["O", 0.357, 0.8204, 0.8119], ["O", 0.6067, 0.9133, 0.9152], ["La", 0.979, 0.3353, 0.6758], ["O", 0.3237, 0.1675, 0.6468], ["O", 0.1203, 0.1788, 0.9101], ["Mg", 0.265, 0.3628, 0.7146], ["O", 0.2207, 0.4226, 0.7508], ["O", 0.1586, 0.8436, 0.6436], ["O", 0.1269, 0.974, 0.8356], ["La", 0.9939, 0.4752, 0.8297], ["O", 0.2274, 0.5088, 0.8262], ["La", 0.8335, 0.3824, 0.9289], ["O", 0.1667, 0.3283, 0.9633], ["O", 0.6628, 0.3204, 0.9617], ["Mg", 0.3754, 0.8949, 0.7735], ["O", 0.1819, 0.8363, 0.9609], ["Mg", 0.5165, 0.8352, 0.9513], ["Mg", 0.157, 0.1767, 0.6583], ["La", 0.7098, 0.9655, 0.7824], ["O", 0.4905, 0.9871, 0.9616], ["O", 0.2616, 0.2631, 0.7977], ["Mg", 0.0206, 0.8301, 0.943], ["O", 0.4243, 0.1203, 0.9103], ["Mg", 0.3446, 0.0102, 0.9469], ["Mg", 0.1858, 0.8354, 0.8204], ["Mg", 0.5042, 0.3043, 0.9405], ["O", 0.6424, 0.427, 0.9107], ["O", 0.8581, 0.599, 0.754], ["O", 0.6826, 0.8257, 0.9609], ["O", 0.6967, 0.5065, 0.7022], ["La", 0.8423, 0.0254, 0.9256], ["O", 0.0011, 0.0079, 0.6446], ["La", 0.5129, 0.3069, 0.6871], ["Mg", 0.7061, 0.8319, 0.8431], ["Mg", 0.5252, 0.7779, 0.886], ["O", 0.5992, 0.3483, 0.7755], ["O", 0.3447, 0.3269, 0.8609], ["O", 0.1423, 0.7018, 0.8518], ["Mg", 0.9915, 0.8415, 0.6585], ["Mg", 0.1591, 0.1627, 0.9505], ["La", 0.3613, 0.6134, 0.7827], ["O", 0.7774, 0.8221, 0.8825], ["La", 0.2013, 0.0016, 0.7346], ["O", 0.5144, 0.823, 0.7586], ["La", 0.9043, 0.0002, 0.7145], ["O", 0.425, 0.4545, 0.6892], ["O", 0.1682, 0.3438, 0.6429], ["La", 0.18, 0.6904, 0.677], ["O", 0.9883, 0.7075, 0.807], ["Mg", 0.5469, 0.0402, 0.9021], ["O", 0.6804, 0.8761, 0.6995], ["O", 0.3283, 0.1637, 0.9618], ["La", 0.0507, 0.2468, 0.7773], ["La", 0.2309, 0.099, 0.8816], ["O", 0.4969, 0.0021, 0.6443], ["O", 0.8756, 0.5016, 0.8725], ["Mg", 0.4901, 0.5295, 0.8603], ["Mg", 0.1746, 0.6616, 0.9501], ["O", 0.9953, 0.2432, 0.8299], ["Mg", 0.3279, 0.5097, 0.6603], ["O", 0.8035, 0.8343, 0.8081], ["O", 0.325, 0.676, 0.6451], ["Mg", 0.3327, 0.0013, 0.6572], ["O", 0.218, 0.7227, 0.7509], ["O", 0.9982, 0.4493, 0.774], ["O", 0.7567, 0.2941, 0.8247], ["O", 0.5635, 0.0765, 0.7672], ["O", 0.9995, 0.9844, 0.9595], ["Mg", 0.591, 0.2038, 0.7996], ["Mg", 0.2065, 0.3266, 0.8344], ["Mg", 0.3187, 0.6919, 0.8449], ["Mg", 0.6633, 0.1646, 0.6568], ["O", 0.0963, 0.1955, 0.6973], ["O", 0.345, 0.6629, 0.9613], ["Mg", 0.2905, 0.1153, 0.8122], ["La", 0.5469, 0.9675, 0.716], ["O", 0.9722, 0.5058, 0.7106], ["Mg", 0.8058, 0.1698, 0.8481], ["O", 0.454, 0.1242, 0.8313]]}, "definitions": "The barrier for holes is the channel's valence edge less the insulator's, and that for electrons is the insulator's conduction edge less the channel's. By our own rule, the glass's valence edge passes over one filled level for every 20 anions, which in oxides usually puts it 0.2 to 0.7 eV under the highest, and with nitrogen can put it further. Its conduction edge passes over up to as many empty levels that are spread over fewer than ten atoms.", "run_times": ["r²SCAN and HSE06 on the channel's crystal (4 atoms): 11 s on 16 vCPUs (Intel Xeon).", "melt, quench and vibrations of the glass with PET-MAD, 6 runs (110 atoms): 2,169 to 2,348 s each on 4 vCPUs (AMD EPYC).", "r²SCAN relaxation of the glass in the DFT code, 6 runs (110 atoms): 108 to 551 s each on 16 vCPUs (AMD EPYC).", "levels of the glass in the DFT code, once with HSE06 and twice with dielectric-dependent PBE0, 6 runs (110 atoms): 311 to 497 s each on 16 vCPUs (AMD EPYC).", "melt and quench of the insulator on the channel with PET-MAD, 10 runs (287 atoms): 1,175 to 1,809 s each on 16 vCPUs (AMD EPYC).", "r²SCAN relaxation of the stack in the DFT code, 10 runs (377 atoms): 331 to 1,487 s each on 16 vCPUs (AMD EPYC, Intel Xeon)."]}